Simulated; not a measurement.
{"formula": "VCr2Ir3", "space_group": "Cmmm", "property": "Mössbauer parameters", "of": {"nucleus": "193Ir"}, "method": {"name": "r²SCAN", "program": "dft", "known_error": "These runs use the DFT code's usual PAW data, as the ground state did."}, "notes": ["The hyperfine field rests on the calculated magnetic order, leaves out its orbital and dipolar parts, which can be as large, and isn't given as a value. It has hardly been tested at this nucleus, and may be several times off.", "Spin–orbit coupling is left out, which can move the gradients at and beside Ir. In our tests it moved some heavy elements' by next to nothing, and Bi's in Bi₂Se₃ by over half.", "The gradients are those of the magnetic state, whose order, uneven filling of the orbitals or slight distortion can give a site a gradient or an asymmetry that the structure's symmetry forbids.", "The remaining notes are on the crystal's structure and ground state.", "r²SCAN puts the magnetic metals Cr, Fe and Co too low in energy beside many of their compounds, so one that has been made can seem unstable, most of all where that element is among its competing phases.", "r²SCAN can give a metal moments that are too large, or that the real one lacks, and can choose the wrong order.", "r²SCAN's large moments on Cr made several metals' volumes over 5% too large in our tests."], "structure": {"cell": {"a": 3.857, "b": 11.683, "c": 3.619}, "sites": [["V", "2a", 0, 0, 0], ["Cr", "4i", 0, 0.3316, 0], ["Ir", "2c", 0.5, 0, 0.5], ["Ir", "4j", 0, 0.1656, 0.5]], "relaxed_in": "r²SCAN", "starting_structure": "a calculated one from the Alexandria database"}, "values": {"sites": {"Ir1": {"isomer_shift_mm_per_s": 1.23, "quadrupole_splitting_mm_per_s": 1.3, "Vzz_1e21_V_per_m2": 8.36, "asymmetry": 0.17, "Vzz_axis": "along c", "contact_hyperfine_field_T": null}, "Ir2": {"isomer_shift_mm_per_s": 1.18, "quadrupole_splitting_mm_per_s": 1.31, "Vzz_1e21_V_per_m2": 8.52, "asymmetry": 0.01, "Vzz_axis": "along c", "contact_hyperfine_field_T": null}}, "mean_isomer_shift_mm_per_s": 1.2}, "ground_state": {"method": "r²SCAN", "program": "dft", "energy_above_hull_meV_per_atom": 1, "magnetic_order": "antiferromagnetic"}, "notes_on_the_results": {"notes": ["The parameters are for atoms at rest. Velocities are for the γ ray of 73 keV. The splitting has the sign of eQVzz, for the ground level's tabulated quadrupole moment Q of +751 mb (Stone, IAEA, INDC(NDS)-0833, 2021). A site's number counts its element's sites in the structure's order.", "At Ir1 the calculation gives a contact hyperfine field of zero.", "At Ir2 the calculation gives a contact hyperfine field of size 20.2 T.", "By Löwdin's projections in the DFT code, Ir1's d orbitals hold 7.94 electrons, and dxy + dx²−y² − (dxz + dyz)/2 − dz² is −0.07, with z along the axis of Vzz; Ir2's d orbitals hold 7.94 electrons, and dxy + dx²−y² − (dxz + dyz)/2 − dz² is −0.05, with z along the axis of Vzz. These counts move charge from anions to cations, so they compare only between sites with like neighbours, and to about 0.03 electron. A positive imbalance makes Vzz more positive, but uneven p orbitals, which aren't counted, often outweigh it.", "The isomer shift is against Ir metal, from the density at the nucleus by a straight line that is fitted to the measured shifts of 7 sites. So few sites make the known error itself unsure, and five of them are complex ions, which we calculated in salts of our own choice."]}, "run_times": {"this_property": ["r²SCAN single point with electric field gradients (6 atoms, 4,800 k-points, spin-polarised): 2.3 min on 16 vCPUs (Intel Xeon).", "r²SCAN single point with electric field gradients on a coarser k-mesh as a check (6 atoms, 2,304 k-points, spin-polarised): 5.5 min on 4 vCPUs (Intel Xeon).", "r²SCAN single point (6 atoms, 1,080 k-points, spin-polarised): 2.6 min on 4 vCPUs (AMD EPYC).", "Together these used 70 vCPU-minutes."]}}